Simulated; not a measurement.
{"formula": "K4ReN3", "space_group": "C2/c", "property": "electric field gradients and quadrupole couplings", "method": {"name": "r²SCAN", "program": "dft", "known_error": "In our tests on 74 crystals, 83 quadrupole couplings of various elements lay typically 10% from the measured ones, and within 25% four times in five, though small ones can be far off."}, "notes": ["The gradients are for atoms at rest. Vzz is the tensor's principal value of largest size. A coupling is the size of eQVzz/h, for the isotope's tabulated quadrupole moment Q (Stone, IAEA, INDC(NDS)-0833, 2021). A site's number counts its element's sites in the structure's order. The gradients are calculated with harder PAW data than usual, which can change the gradients at elements other than Re by about a tenth.", "Spin–orbit coupling is left out, which can move the gradients at and beside Re. In our tests it moved some heavy elements' by next to nothing, and Bi's in Bi₂Se₃ by over half.", "The remaining notes are on the crystal's structure and ground state.", "The gap in r²SCAN is typically 20 to 30% too narrow, by our tests."], "values": {"sites": {"K1": {"Vzz_1e21_V_per_m2": 2.03, "asymmetry": 0.41, "isotope": "39K", "quadrupole_coupling_size_MHz": 2.95, "highest_NQR_line_MHz": 1.52}, "K2": {"Vzz_1e21_V_per_m2": 3.86, "asymmetry": 0.39, "isotope": "39K", "quadrupole_coupling_size_MHz": 5.63, "highest_NQR_line_MHz": 2.88}, "Re": {"Vzz_1e21_V_per_m2": 72.8, "asymmetry": 0.13, "Vzz_axis": "along c", "isotope": "187Re", "quadrupole_coupling_size_MHz": 3413, "highest_NQR_line_MHz": 1021}, "N1": {"Vzz_1e21_V_per_m2": 7.72, "asymmetry": 0.22, "isotope": "14N", "quadrupole_coupling_size_MHz": 3.81, "highest_NQR_line_MHz": 3.07}, "N2": {"Vzz_1e21_V_per_m2": 6.65, "asymmetry": 0.25, "isotope": "14N", "quadrupole_coupling_size_MHz": 3.29, "highest_NQR_line_MHz": 2.67}}}, "structure": {"cell": {"a": 11.813, "b": 6.864, "c": 10.156, "beta": 118.63}, "sites": [["K", "8f", 0.0891, 0.1707, 0.4618], ["K", "8f", 0.2222, 0.3672, 0.134], ["Re", "4e", 0, 0.6151, 0.25], ["N", "4e", 0, 0.8771, 0.25], ["N", "8f", 0.1517, 0.4872, 0.3405]], "relaxed_in": "r²SCAN", "starting_structure": "a guess, made by putting other elements into another crystal's structure, and relaxing or resizing it with learned potentials"}, "ground_state": {"method": "r²SCAN", "program": "dft", "energy_above_hull_meV_per_atom": 22, "magnetic_order": "none"}, "notes_on_the_results": {"notes": ["By Löwdin's projections, Re's d orbitals hold 5.35 electrons, and dxy + dx²−y² − (dxz + dyz)/2 − dz² is −0.42, with z along the axis of Vzz. These counts move charge from anions to cations, so they compare only between sites with like neighbours, and to about 0.03 electron. A positive imbalance makes Vzz more positive, but uneven p orbitals, which aren't counted, often outweigh it.", "The remaining notes are on the crystal's structure and ground state.", "The crystal's relaxation began in space group Cc with 16 atoms in the primitive cell, and ended within 0.03 Å of the higher symmetry of space group C2/c."]}, "run_times": {"this_property": ["r²SCAN single point with electric field gradients (16 atoms, 120 k-points, 800 eV cutoff): 57 s on 16 vCPUs (Intel Xeon).", "r²SCAN single point (16 atoms, 120 k-points): 25 s on 16 vCPUs (Intel Xeon).", "Together these used 22 vCPU-minutes."]}}